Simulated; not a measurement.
{"stack_from_the_bottom_up": "Ru2Al3(110) | about 3 O atoms per nm² | Ru2Al3(110)", "subject": "The electrical resistance and the adhesion of a join that holds foreign atoms, such as an etch, a precursor or the air leaves, as at the floor of a via in a chip's wiring.", "series": ["Conductors on both sides of about 3 O atoms per nm² (what changes is the conductor)", "O between two crystals of Ru2Al3(110) (what changes is its amount)"], "method": {"structure": "Plane-wave PAW r²SCAN in our DFT code, at 0 K, with a smooth cutoff centred on 540 eV and no spin–orbit coupling. The slab has 102 atoms and 62 Å², with vacuum beyond it and a dipole correction. Its crystals share one plane lattice, at which each bulk was relaxed along the normal. Each lead's outer planes keep that bulk's spacing, and the upper ones move as one block. The rest was relaxed with 12 k-points in the plane and 0.2 eV of Gaussian smearing, without spin.", "search": "The learned potentials PET-MAD-XS and PET-MAD proposed forms, in 1,170 relaxations and short anneals. Those varied each crystal's translation and twin, the foreign atoms' places, those of a compound's unlike atoms, and the number of each lead's atoms at its face (by whole formula units), which come from or go to its bulk. 4 of 4 independent searches ended within 0.01 J/m² of PET-MAD's lowest. r²SCAN relaxed 12 forms, and the lowest that kept both leads' crystals whole is given, whose start PET-MAD had put 0.01 J/m² over its own. The faces, their orientation and the repeat were chosen, and the foreign atoms were kept at the join and from forming a gas's molecules, so their loss wasn't tried.", "resistance": "Landauer transmission at zero bias between two semi-infinite perfect crystals, from plane-wave PAW DFT in our DFT code, in r²SCAN, PBEsol and LAK (the meta-GGA of Lebeda, Aschebrock and Kümmel), all on one structure. The junction's potential comes from a slab of 202 atoms, with about 15 Å or more of each crystal, k-points that span 38 Å or more, a Gaussian smearing of 0.1 eV and no search for lower electronic states. Each crystal's potential comes from a bulk run of its own. The plane waves fade out smoothly around 540 eV in r²SCAN, 510 eV in PBEsol and 570 eV in LAK. The conductance per area, G, is averaged over the electrons' energies at 300 K, with the atoms at rest, and is summed over 86 inequivalent k-points in r²SCAN, on a fixed mesh of 14×12. With G₁ and G₂ the perfect crystals' ballistic conductances, the specific resistance is 1/G − (1/G₁ + 1/G₂)/2, a formula that takes the arriving electrons' directions to be randomised. 1 fΩ m² is 10⁻¹⁵ Ω m².", "adhesion": "The work of separation is the least that was found for a cut at the join, with the foreign atoms free to take any place on either face, so a fast crack may need more. The leads' atoms only relax after each such move, though that can rebuild a face. None comes from or goes to the bulk on parting, so the faces keep any vacancies of the join. The potentials relaxed 748 partings, and r²SCAN their best 6. Those came from two independent searches, whose works differed by 0.03 J/m² (0.8%). They tried other places for the foreign atoms only in cuts that ran among them or within about a plane of the nearest, though then from any depth, and only relaxed the other cuts. Each half keeps the stack's plane lattice, and was shaken and relaxed by r²SCAN, with no other search for reconstructions. The energies are single points with 30 k-points and 0.15 eV of smearing, extrapolated to none, each with a search for lower electronic states, which tries other magnetic orders in r²SCAN only. PBEsol and RPBE use r²SCAN's structures, scaled evenly to their own mean volume of the two leads."}, "checks_and_errors": {"resistance": "This method missed its lab check. On sharp joins of 27 pairs of elemental metals, the main method differed from the resistances measured in cold, mostly sputtered multilayers by a factor of 1.8 on average, with 16 too high, and several off by over threefold. A magnet counted by a quarter of the sum of its two spins' resistances. Without the 4 pairs that mix most in those samples the mean factor was 1.6. Where two pairs' measurements differ by over 75%, it ordered them rightly 83% of the time. Through a layer of h-BN it was many orders of magnitude under the one measurement, whose transferred sheet may not have been in clean contact. We found no usable measurement for a conducting liner, a residue or a compound's join. As a second code, SIESTA with TBtrans repeated 88 of our smaller junctions in PBEsol, on the same structures and by the same formula. Of those, 53 had a liner or residue, and 81 were drawn at random. It gave no result on 2 more. It hadn't finished 2 more. Our DFT code's whole resistance differed from SIESTA's by a median 1.9%, and by at most 17%.", "adhesion": "Works of adhesion missed our lab check, on 12 similar pairs, nearly all with Cu. Clean cells at 0 K differed from the measurements, most of which were made hot, by 99% of their size on average (10 too high).", "our_tests_of_these_stacks": "In 12 stacks, longer leads with refined k-points moved the resistance by under 4%, but by 9% through graphene. In eight, denser k-points moved the work by under 1%. The structure is far less sure. Nearly tied forms have differed twofold in resistance. In ten such joins a repeat of 1.6 to 2 times the area, with nearly the same amount, changed the resistance by a median 11% and by up to 33%. It changed the work by a median 11% and by up to 43%, except that the weakest join's doubled. Those changes include any misses of the searches. In 12 drawn at random, a search of twice the effort from another seed ended over 0.01 J/m² lower twice and higher twice, by up to 0.09 J/m² (about 4% of a typical work). ", "limits": "A join with foreign atoms is in the lowest form that was found with the conductors' faces free to rearrange, and not as a process would leave it. Leads of one conductor are aligned or twinned, so their clean join has no ordinary grain boundary and little or no resistance, whereas two conductors' has its own. The repeat is too small for wide islands. Semilocal functionals can make an oxide or a halide conduct too well."}, "layers_in_r²SCAN": {"lower Ru2Al3": {"crystal": "Os2Al3 type", "surface_cells": 2, "principal_strains_in_the_plane_percent": [0.0, 0.0], "strain_along_the_normal_percent": 0.0}, "O": {"atoms": {"O": 2}, "atoms_per_nm2": 3.2, "range_of_their_heights_A": 2.0}, "upper Ru2Al3": {"crystal": "Os2Al3 type", "surface_cells": 2, "principal_strains_in_the_plane_percent": [0.0, 0.0], "strain_along_the_normal_percent": 0.0, "least_angle_between_its_closest_rows_and_those_of_the_crystal_below_deg": 0}, "the_conductor's_atoms_at_the_join_beyond_two_perfect_faces": 0}, "resistance": {"by_method": {"r²SCAN": {"specific_resistance_fOhm_m2": 1.06, "conductance_per_fOhm_m2": 0.3321, "perfect_crystal's_ballistic_conductance_per_fOhm_m2": 0.514, "percent_of_channels_reflected": 35.4, "change_in_the_resistance_on_every_other_k_point_percent": -3.6}, "PBEsol": {"specific_resistance_fOhm_m2": 1.03, "conductance_per_fOhm_m2": 0.3387, "perfect_crystal's_ballistic_conductance_per_fOhm_m2": 0.52, "percent_of_channels_reflected": 34.9, "change_in_the_resistance_on_every_other_k_point_percent": -2.5}, "LAK": {"specific_resistance_fOhm_m2": 1.13, "conductance_per_fOhm_m2": 0.3226, "perfect_crystal's_ballistic_conductance_per_fOhm_m2": 0.508, "percent_of_channels_reflected": 36.5, "change_in_the_resistance_on_every_other_k_point_percent": -4.6}}, "range_across_methods_as_percent_of_their_mean": 9.3, "what_it_adds_to_a_via_of_10_by_10_nm_in_r²SCAN_ohm": 10.6}, "adhesion": {"the weakest cut": {"work_of_separation_J_m2": {"r²SCAN": 3.35, "PBEsol": 3.5, "RPBE": 2.67}, "O_atoms_on_each_half": {"lower": 0, "upper": 2}, "outer_layers_of_each_relaxed_half_ending_at_its_face": {"lower": "6 Al + 4 Ru / 6 Al + 4 Ru", "upper": "6 Al + 4 Ru / 6 Al + 4 Ru / 2 O"}, "work_functions_of_the_parted_faces_in_r²SCAN_eV": {"lower half": 4.61, "upper half": 4.95}}}, "other_low_forms": [{"r²SCAN_energy_over_the_given_form_J_m2": 0.009, "r²SCAN_specific_resistance_fOhm_m2": 1.1}, {"r²SCAN_energy_over_the_given_form_J_m2": 0.032, "r²SCAN_specific_resistance_fOhm_m2": 0.882}], "with_copper_for_comparison": {"Cu(111) | about 3 O atoms per nm² | Cu(111)": {"specific_resistance_fOhm_m2": {"r²SCAN": 0.345, "PBEsol": 0.337, "LAK": 0.352}, "work_of_separation_J_m2": {"r²SCAN": 2.54, "PBEsol": 2.65, "RPBE": 1.66}}}, "bonds_and_charges_in_r²SCAN": {"O": {"its_atoms": {"O": {"atoms": 2, "mean_bader_charge_e": -1.73}}, "their_neighbours": {"O-O": {"shortest_A": 2.42}, "O-Al": {"shortest_A": 1.74, "within_2.24_A": {"for_each_atom": 3.0, "mean_A": 1.81}}, "O-Ru": {"shortest_A": 2.03, "within_2.53_A": {"for_each_atom": 1.0, "mean_A": 2.04}}}, "the_leads'_atoms_within_its_range_of_heights": {"Al": {"atoms": 6, "mean_bader_charge_e": 2.04}, "Ru": {"atoms": 4, "mean_bader_charge_e": -2.54}}, "the_leads'_atoms_that_it_touches_beyond_that_range": {"Ru": {"atoms": 1, "mean_bader_charge_e": -1.7}, "Al": {"atoms": 3, "mean_bader_charge_e": 2.09}}}, "the leads' deeper relaxed planes": {"lower Ru2Al3": {"Ru": {"atoms": 8, "mean_bader_charge_e": -3.02}, "Al": {"atoms": 12, "mean_bader_charge_e": 1.98}}, "upper Ru2Al3": {"Al": {"atoms": 11, "mean_bader_charge_e": 1.97}, "Ru": {"atoms": 8, "mean_bader_charge_e": -2.97}}}, "net_bader_charge_e_per_nm2": {"O": -5.6}}, "notes": ["From the bottom up, the repeat's layers of atoms around the O are 6 Al + 4 Ru / 6 Al + 4 Ru / 1 O / 6 Al + 4 Ru + 1 O / 6 Al + 4 Ru / 6 Al + 4 Ru, with 2.2, 0.6, 1.7, 2.2 and 2.2 Å between their mean heights. The plane there that the fewest bonds between the leads' atoms cross has 91% as many as in the lower crystal, counting a bond as fading from 2.73 to 3.05 Å."], "structure": {"about": "The relaxed slab. Its first 20 atoms and its next 20 are perfect crystal, which the lower and the upper lead continue.", "cell_A": [[7.467, 0.0, 0.0], [2.5361, 8.3256, 0.0], [0.0, 0.0, 35.0]], "atoms_A": [["Ru", 3.348, 5.804, 8.676], ["Ru", 2.08, 1.641, 8.676], ["Ru", 7.923, 6.685, 8.676], ["Ru", 6.655, 2.522, 8.676], ["Al", 6.085, 4.97, 8.676], ["Al", 4.817, 0.807, 8.676], ["Al", 5.186, 7.519, 8.676], ["Al", 3.918, 3.356, 8.676], ["Al", 0.0, 0.0, 8.676], ["Al", 1.268, 4.163, 8.676], ["Ru", 3.982, 7.885, 6.5], ["Ru", 2.714, 3.722, 6.5], ["Ru", 6.021, 0.44, 6.5], ["Ru", 7.289, 4.603, 6.5], ["Al", 6.719, 7.051, 6.5], ["Al", 5.451, 2.888, 6.5], ["Al", 3.284, 1.274, 6.5], ["Al", 4.552, 5.437, 6.5], ["Al", 0.634, 2.081, 6.5], ["Al", 1.902, 6.244, 6.5], ["Al", 9.34, 6.258, 24.007], ["Al", 8.072, 2.096, 24.007], ["Al", 6.69, 7.066, 24.007], ["Al", 5.422, 2.903, 24.007], ["Al", 3.255, 1.289, 24.007], ["Al", 4.523, 5.451, 24.007], ["Ru", 3.953, 7.899, 24.007], ["Ru", 2.685, 3.737, 24.007], ["Ru", 5.992, 0.455, 24.007], ["Ru", 7.26, 4.618, 24.007], ["Al", 7.438, 0.014, 26.183], ["Al", 8.706, 4.177, 26.183], ["Al", 4.788, 0.821, 26.183], ["Al", 6.056, 4.984, 26.183], ["Al", 3.889, 3.37, 26.183], ["Al", 5.157, 7.533, 26.183], ["Ru", 2.051, 1.655, 26.183], ["Ru", 3.319, 5.818, 26.183], ["Ru", 6.626, 2.536, 26.183], ["Ru", 7.894, 6.699, 26.183], ["Ru", 4.01, 7.86, 15.254], ["Ru", 2.61, 3.79, 15.213], ["Ru", 6.256, 0.291, 15.141], ["Ru", 7.231, 4.614, 15.246], ["Al", 6.704, 7.033, 15.217], ["Al", 5.485, 2.924, 15.172], ["Al", 3.021, 1.359, 15.285], ["Al", 4.553, 5.414, 15.246], ["Al", 8.064, 2.115, 15.071], ["Al", 1.893, 6.201, 15.243], ["Ru", 2.097, 1.645, 13.028], ["Ru", 3.361, 5.798, 13.044], ["Ru", 6.63, 2.515, 13.016], ["Ru", 7.911, 6.678, 13.039], ["Al", 4.831, 0.79, 12.991], ["Al", 6.066, 4.978, 13.03], ["Al", 3.911, 3.354, 13.034], ["Al", 5.203, 7.519, 13.053], ["Al", 8.711, 4.17, 13.0], ["Al", 0.039, -0.007, 12.955], ["Ru", 2.717, 3.72, 10.849], ["Ru", 4.001, 7.879, 10.853], ["Ru", 7.277, 4.601, 10.849], ["Ru", 6.023, 0.437, 10.833], ["Al", 5.441, 2.888, 10.834], ["Al", 6.717, 7.047, 10.853], ["Al", 4.55, 5.432, 10.85], ["Al", 3.288, 1.273, 10.831], ["Al", 1.901, 6.242, 10.848], ["Al", 0.635, 2.079, 10.835], ["Al", 2.51, 8.22, 17.475], ["Al", 8.7, 4.402, 17.477], ["Al", 4.82, 0.879, 17.546], ["Al", 6.055, 4.988, 17.446], ["Al", 3.558, 3.424, 17.443], ["Al", 5.225, 7.519, 17.429], ["Ru", 1.939, 1.59, 17.544], ["Ru", 3.352, 5.829, 17.441], ["Ru", 7.092, 2.553, 17.377], ["Ru", 7.878, 6.765, 17.425], ["Al", 8.076, 2.101, 19.792], ["Al", 9.354, 6.268, 19.644], ["Al", 5.429, 2.895, 19.632], ["Al", 6.69, 7.092, 19.646], ["Al", 4.538, 5.438, 19.643], ["Al", 3.234, 1.312, 19.705], ["Ru", 2.616, 3.765, 19.692], ["Ru", 3.998, 7.89, 19.631], ["Ru", 7.229, 4.636, 19.628], ["Ru", 6.065, 0.434, 19.668], ["Al", 8.694, 4.182, 21.857], ["Al", 7.457, 0.01, 21.853], ["Al", 6.049, 4.988, 21.834], ["Al", 4.801, 0.819, 21.835], ["Al", 5.164, 7.531, 21.832], ["Al", 3.892, 3.372, 21.829], ["Ru", 3.324, 5.82, 21.831], ["Ru", 2.055, 1.656, 21.86], ["Ru", 7.888, 6.696, 21.831], ["Ru", 6.614, 2.542, 21.841], ["O", 5.104, 2.716, 17.798], ["O", 4.695, 1.419, 15.793]]}, "run_times": ["r²SCAN relaxation of a bulk crystal, in our DFT code (5 atoms): 45 s on 16 vCPUs (Intel Xeon).", "r²SCAN relaxation of the bulk crystals on their common plane lattice, in our DFT code (5 atoms): 97 s on 16 vCPUs (Intel Xeon).", "search for the stack's forms with the learned potentials PET-MAD-XS and PET-MAD, 4 runs (102 atoms): 1,161 to 2,355 s each on 16 vCPUs (AMD EPYC, Intel Xeon).", "r²SCAN relaxation of the stack, in our DFT code, 12 runs (102 atoms): 142 to 693 s each on 16 vCPUs (AMD EPYC, Intel Xeon).", "r²SCAN single point, in our DFT code, 5 runs (50 to 102 atoms): 718 to 2,138 s each on 16 vCPUs (AMD EPYC, Intel Xeon).", "search for the weakest cut with the learned potentials PET-MAD-XS and PET-MAD, 2 runs (102 atoms): 122 to 214 s each on 16 vCPUs (AMD EPYC, Intel Xeon).", "r²SCAN relaxation of one of the parted halves, in our DFT code, 12 runs (40 to 62 atoms): 52 to 128 s each on 16 vCPUs (AMD EPYC, Intel Xeon).", "PBEsol relaxation of a bulk crystal, in our DFT code (5 atoms): 34 s on 16 vCPUs (AMD EPYC).", "PBEsol single point, in our DFT code, 3 runs (50 to 102 atoms): 371 to 937 s each on 16 vCPUs (Intel Xeon).", "RPBE relaxation of a bulk crystal, in our DFT code (5 atoms): 73 s on 16 vCPUs (Intel Xeon).", "RPBE single point, in our DFT code, 3 runs (50 to 102 atoms): 279 to 965 s each on 16 vCPUs (AMD EPYC, Intel Xeon).", "r²SCAN transmission in our DFT code, 3 runs (202 atoms): 71 to 76 s each on one H100.", "PBEsol transmission in our DFT code (202 atoms): 76 s on one H100.", "LAK transmission in our DFT code (202 atoms): 85 s on one H100."]}